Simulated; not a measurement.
{"material": "amorphous B₅₃Ca₂₀Si₁₈Al₉ oxide", "nominal_atomic_percent": {"Al": 3.61, "B": 21.29, "Ca": 8.03, "O": 59.84, "Si": 7.23}, "how_its_cells_were_made": "The learned potential PET-MAD-S 1.6 cooled 6 melts of about 100 atoms (starting temperature 3000 to 4000 K) at 84 to 110 K/ps, with its pressure corrected to DFT's, to 45% of their starting temperature, and then to 300 K in a few ps. VASP, in r²SCAN+rVV10 without spin, then relaxed each glass's atoms and volume at 0 K. Springs kept the hot anions from pairing. So fast a quench leaves more disorder than a real glass has, and the composition may really crystallise or unmix.", "cell": "Number 4 of 6. One cell's values scatter about the glass's.", "atoms_in_the_cell": {"Al": 4, "B": 20, "Ca": 8, "O": 58, "Si": 7}, "structure": {"method": "A learned potential's quench, last relaxed in r²SCAN+rVV10 by our DFT code.", "cubic_cell_side_angstrom": 10.492, "positions_angstrom": {"Al": [[6.98, 3.5, 2.54], [1.17, 2.46, 1.33], [5.45, 0.83, 3.11], [2.63, 2.04, 4.09]], "B": [[9.85, 6.39, 2.62], [8.23, 2.76, 4.97], [6.25, 6.52, 9.06], [0.96, 5.9, 8.84], [7.12, 2.03, 7.3], [8.09, 10.29, 3.06], [2.83, 1.14, 10.15], [1.3, 5.19, 0.63], [9.08, 8.3, 3.79], [7.1, 8.01, 2.8], [3.72, 9.77, 1.24], [3.1, 7.23, 4.46], [5.55, 6.11, 2.05], [4.23, 0.49, 8.4], [9.85, 4.38, 6.96], [2.02, 8.74, 6.28], [5.29, 8.77, 9.0], [0.19, 5.06, 4.62], [5.23, 8.23, 5.37], [2.81, 4.74, 4.41]], "Ca": [[8.76, 4.9, 10.16], [4.09, 3.67, 1.37], [3.92, 6.27, 7.0], [0.48, 0.41, 8.72], [8.04, 10.09, 6.0], [8.51, 8.28, 0.21], [2.5, 3.44, 8.28], [7.76, 6.17, 6.24]], "O": [[5.67, 2.37, 2.36], [8.94, 4.72, 7.84], [7.3, 6.63, 9.85], [6.99, 0.32, 3.79], [4.51, 1.01, 7.09], [2.42, 2.37, 0.04], [5.17, 7.41, 8.97], [7.57, 2.11, 6.03], [9.58, 2.5, 4.84], [7.77, 0.94, 10.4], [6.14, 5.49, 8.13], [2.36, 7.29, 3.23], [1.48, 4.73, 4.8], [4.29, 9.51, 8.47], [10.12, 5.29, 3.4], [4.2, 6.0, 1.76], [10.47, 6.83, 8.7], [4.62, 3.95, 9.69], [4.23, 8.13, 4.44], [4.29, 4.03, 7.11], [10.26, 1.83, 0.37], [8.83, 0.72, 2.27], [2.86, 0.97, 8.77], [7.26, 0.76, 7.87], [6.48, 9.33, 9.49], [9.85, 5.1, 5.74], [2.04, 5.69, 8.11], [7.57, 3.59, 4.17], [4.7, 10.25, 1.98], [10.1, 7.63, 3.25], [4.14, 0.99, 4.43], [1.86, 6.43, 0.77], [7.82, 7.6, 3.92], [2.88, 0.07, 0.46], [9.37, 6.36, 1.37], [6.06, 7.36, 2.25], [1.67, 1.88, 5.52], [9.07, 9.64, 4.02], [0.23, 3.28, 7.11], [5.51, 9.58, 5.73], [8.99, 8.02, 6.73], [1.81, 1.65, 2.66], [1.06, 8.85, 7.28], [8.2, 3.17, 1.28], [3.35, 3.63, 3.85], [0.68, 4.94, 9.89], [9.67, 9.21, 9.03], [10.03, 0.75, 6.77], [6.27, 4.99, 2.01], [5.14, 1.06, 9.43], [3.47, 8.44, 1.08], [6.64, 3.02, 8.07], [3.58, 5.84, 4.69], [5.83, 7.25, 6.03], [2.23, 7.55, 5.66], [1.42, 4.2, 1.52], [2.78, 9.85, 6.04], [7.59, 9.13, 2.16]], "Si": [[0.15, 2.0, 5.99], [2.96, 7.1, 1.77], [10.13, 8.2, 7.85], [8.75, 1.67, 0.99], [5.37, 4.02, 8.29], [6.64, 0.48, 9.37], [4.2, 0.08, 5.81]]}}, "density": {"method": "The volume that VASP's r²SCAN+rVV10 gave after the learned potential's quench.", "known_error": "It was 4% from the measured density (root mean square) in 45 oxide glasses and dense films.", "g_per_cm3": 2.54}, "thermal_conductivity": {"method": "Calculated by the harmonic theory of Allen and Feldman, in r²SCAN+rVV10 without spin, by our plane-wave PAW DFT code. That relaxed the cell's atoms again at its volume, to 0.003 eV/Å, and found its force constants by perturbation theory, at 500 eV and Γ. They were interpolated to 4×4×4 wavevectors, with the long-ranged forces of the Born charges. A mode's diffusivity sums its couplings to the others by the heat flux, and we gave that sum's delta function a Gaussian's standard deviation of 1.7 meV, which is four spacings of the lower half of the modes. The modes have Bose–Einstein statistics, and the structure is frozen at every temperature. Anharmonicity, the long free paths of sound waves, any electrons' heat and a film's interfaces are left out.", "known_error": "It usually reads low, and it failed its check on films. For about 55 bulk oxide glasses at room temperature, it gave a median 0.8 of the measured value, and 0.65 to 1.1 for eight in ten. About a quarter of those were measured as diffusivities, which we multiplied by our own heat capacities. For 19 oxide and nitride films the median was 0.8 too, but that range was 0.5 to 1.6, and it predicted the changes between one laboratory's films no better than assuming none. In–Zn and In–Ga–Zn oxides read 0.45 to 0.75, and no oxide of Hf or Zr could be checked. Other temperatures are nearly unchecked, and the cold values can be much lower still, as Si₃N₄'s was at 100 K.", "at_300_k_w_per_m_k": 0.783, "along_x_y_and_z_at_300_k_w_per_m_k": [0.747, 0.865, 0.738], "by_temperature_w_per_m_k": {"100 K": 0.435, "150 K": 0.573, "200 K": 0.666, "250 K": 0.732, "300 K": 0.783, "400 K": 0.856, "500 K": 0.905, "600 K": 0.939}}, "dielectric_response": {"method": "Perturbation theory in r²SCAN+rVV10 by our DFT code, on a shifted 2×2×2 mesh, with the ions' part from the harmonic modes at Γ. One soft mode can dominate that part in a cell.", "known_error": "These weren't themselves checked against measurements. In 356 oxide cells both constants were a median 2% above those of a method in VASP, whose static constant erred by about 25% against measured oxides. That one was 1.6 to 1.8 times too high for five of nine films with much La or Zr, and only 0.4 to 0.6 of the four highest measured constants, those of Nb₂O₅, SrTa₂O₆, LaLuO₃ and a bismuth borate.", "electronic_dielectric_constant": 2.54, "static_dielectric_constant": 6.45, "mean_born_charges_e": {"Al": 2.72, "B": 2.25, "Ca": 2.38, "O": -1.68, "Si": 3.22}}, "run_times": ["r²SCAN+rVV10 relaxation, perturbation theory with a field and Allen–Feldman sums in our DFT code (97 atoms): 564 s on 16 vCPUs (AMD EPYC)."]}